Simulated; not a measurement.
{"formula": "NaMgPdCl6", "space_group": "C2/c", "property": "electric field gradients and quadrupole couplings", "method": {"name": "r²SCAN", "program": "dft", "known_error": "In our tests on 74 crystals, none a known magnet or with a U, 83 quadrupole couplings lay typically 10% from the measured ones, but small ones can be far off, and in four salts with nearly degenerate d orbitals Fe's Mössbauer splittings were mostly 1.6 to 3 times too large."}, "notes": ["The gradients are for atoms at rest. Vzz is the tensor's principal value of largest size. A coupling is the size of eQVzz/h, for the isotope's tabulated quadrupole moment Q (Stone, IAEA, INDC(NDS)-0833, 2021). A site's number counts its element's sites in the structure's order.", "The gradients are those of the magnetic state, whose order, uneven filling of the orbitals or slight distortion can give a site a gradient or an asymmetry that the structure's symmetry forbids. Where it makes a site's atoms differ, the largest is given. An NQR line leaves out the hyperfine field of that order, which would split it.", "The remaining notes are on the crystal's structure and ground state.", "r²SCAN can choose the wrong magnetic order, or give one to a crystal that really has none."], "caution": "The crystal's structure or ground state is in some doubt; see the notes after the results.", "structure": {"cell": {"a": 6.202, "b": 11.141, "c": 12.283, "beta": 91.21}, "sites": [["Na", "4a", 0, 0, 0], ["Mg", "4e", 0, 0.3449, 0.25], ["Pd", "4e", 0, 0.6724, 0.25], ["Cl", "8f", 0.1447, 0.4924, 0.6363], ["Cl", "8f", 0.1764, 0.1787, 0.6329], ["Cl", "8f", 0.1914, 0.1821, 0.1408]], "relaxed_in": "r²SCAN", "starting_structure": "a calculated one from the Alexandria database"}, "values": {"sites": {"Na": {"Vzz_1e21_V_per_m2": 0.49, "asymmetry": 0.53, "isotope": "23Na", "quadrupole_coupling_size_MHz": 1.24, "highest_NQR_line_MHz": 0.649}, "Mg": {"Vzz_1e21_V_per_m2": -0.5, "asymmetry": 0.56, "isotope": "25Mg", "quadrupole_coupling_size_MHz": 2.41, "highest_NQR_line_MHz": 0.685}, "Pd": {"Vzz_1e21_V_per_m2": null}, "Cl1": {"Vzz_1e21_V_per_m2": 14.2, "asymmetry": 0.72, "Vzz_axis": "towards a neighbouring Pd", "isotope": "35Cl", "quadrupole_coupling_size_MHz": 28.0, "highest_NQR_line_MHz": 15.2}, "Cl2": {"Vzz_1e21_V_per_m2": 14.6, "asymmetry": 0.67, "Vzz_axis": "towards a neighbouring Pd", "isotope": "35Cl", "quadrupole_coupling_size_MHz": 28.8, "highest_NQR_line_MHz": 15.4}, "Cl3": {"Vzz_1e21_V_per_m2": 22.7, "asymmetry": 0.43, "Vzz_axis": "towards a neighbouring Pd", "isotope": "35Cl", "quadrupole_coupling_size_MHz": 44.9, "highest_NQR_line_MHz": 23.1}}}, "ground_state": {"method": "r²SCAN", "program": "dft", "energy_above_hull_meV_per_atom": 31, "magnetic_order": "ferromagnetic", "kind_of_order_is_decided_in_this_method": false}, "notes_on_the_results": {"notes": ["In 10²¹ V/m², Vzz comes out as +13.0 (asymmetry 0.02) at Pd. That isn't given as a value, since it's what is left of large parts that cancel, on which our codes have disagreed.", "By Löwdin's projections, Cl1's p orbital along the axis of Vzz holds 1.70 electrons, and the two across it 1.94 each on average; Cl2's p orbital along the axis of Vzz holds 1.69 electrons, and the two across it 1.94 each on average; Cl3's p orbital along the axis of Vzz holds 1.57 electrons, and the two across it 1.95 each on average. These counts move charge from anions to cations, so they compare only between sites with like neighbours, and to about 0.03 electron. In our tests such counts followed large changes of a gradient, but not always those of about 10%.", "The remaining notes are on the crystal's structure and ground state.", "The crystal's relaxation began in space group P-31c with 18 atoms in the primitive cell, and didn't keep that symmetry.", "The magnetic order is undecided, since the lowest states are too close to rank with confidence.", "The gap depends on the order: in r²SCAN and on the same k-points, another state, with opposed spins and no net moment, has a gap that is 0.06 eV wider.", "Without a U, the gap in r²SCAN of a compound with moments on an open d shell can be several times too narrow."]}, "run_times": {"this_property": ["r²SCAN single point with electric field gradients (18 atoms, 108 k-points, spin-polarised): 38 s on 16 vCPUs (Intel Xeon).", "r²SCAN single point (18 atoms, 108 k-points, spin-polarised): 49 s on 16 vCPUs (Intel Xeon).", "Together these used 23 vCPU-minutes."]}}